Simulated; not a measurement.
{"formula": "MnVP2O7", "space_group": "C2", "property": "magnetic ordering temperature, exchange couplings and magnons", "method": {"name": "r²SCAN+U (U = 1.7 eV on Mn and 1 eV on V) fit to collinear orders' energies, with a classical Monte Carlo", "program": "The DFT code and UppASD 6.0.2", "known_error": "On oxides and fluorides with a U it was mostly too low, and came within a quarter of the measured ordering temperature for 7 of 9 in our first test but only 1 of 11 in a second, where it gave 0.1 to 2 times the measured one, and it was far too high for a ferromagnetic iodide."}, "notes": ["These values belong to the calculated collinear order, which may well not be the real one, and another order would have others.", "The couplings are from the energies of collinear orders, with the relaxed crystal held. 25 runs were made, in cells of up to 22 atoms. The k-meshes have 36 to 80 points.", "The model leaves out anisotropy, which can hold a collinear order against a small gain.", "The Curie–Weiss temperature is much rougher than an ordering temperature, and can have the wrong sign where couplings compete.", "A coupling's neighbours are the number of such pairs that an atom of its first site has, on average.", "With a U the couplings and magnons may still be too strong. Classical spins order too low, which can hide that in the temperature.", "The remaining notes are on the crystal's structure and ground state.", "In our tests on oxides, the gap in r²SCAN with a U missed measured ones by 0.5 eV on average, and was about as often too wide as too narrow.", "r²SCAN+U can choose the wrong magnetic order, or give one to a crystal that really has none."], "caution": "Some of these results are doubtful; see the notes after them.", "structure": {"cell": {"a": 6.604, "b": 8.52, "c": 4.541, "beta": 102.13}, "sites": [["Mn", "2a", 0, 0, 0], ["V", "2a", 0, 0.6241, 0], ["P", "4c", 0.2158, 0.3021, 0.4094], ["O", "2b", 0, 0.2725, 0.5], ["O", "4c", 0.1293, 0.8094, 0.2908], ["O", "4c", 0.2122, 0.4533, 0.2332], ["O", "4c", 0.2392, 0.1567, 0.2213]], "relaxed_in": "r²SCAN+U (U = 1.7 eV on Mn and 1 eV on V)", "starting_structure": "a calculated one from the Open Quantum Materials Database"}, "values": {"curie_temperature_K": null, "mean_field_temperature_K": null, "curie_weiss_temperature_K": -44, "model_keeps_the_order": false, "magnon_bandwidth_meV": null, "mean_spins_with_what_they_induce_μB": {"Mn": 5.0, "V": 3.0}, "chief_couplings": [{"pair": "Mn–V", "distance_Å": 3.2, "neighbours": 1, "spins": "opposed", "J_meV": -9.7}, {"pair": "Mn–V", "distance_Å": 3.47, "neighbours": 2, "spins": "opposed", "J_meV": -0.6}, {"pair": "Mn–V", "distance_Å": 5.13, "neighbours": 2, "spins": "opposed", "J_meV": -0.06}, {"pair": "Mn–V", "distance_Å": 5.32, "neighbours": 1, "spins": "opposed", "J_meV": -0.31}, {"pair": "Mn–V", "distance_Å": 5.56, "neighbours": 2, "spins": "opposed", "J_meV": -0.22}, {"pair": "Mn–V", "distance_Å": 6.99, "neighbours": 2, "spins": "opposed", "J_meV": -0.01}, {"pair": "Mn–Mn", "distance_Å": 4.54, "neighbours": 2, "spins": "parallel", "J_meV": -0.08}, {"pair": "Mn–Mn", "distance_Å": 5.39, "neighbours": 4, "spins": "parallel", "J_meV": 0.03}, {"pair": "Mn–Mn", "distance_Å": 6.59, "neighbours": 4, "spins": "parallel", "J_meV": -0.28}, {"pair": "Mn–Mn", "distance_Å": 6.6, "neighbours": 2, "spins": "parallel", "J_meV": -0.01}, {"pair": "V–V", "distance_Å": 4.54, "neighbours": 2, "spins": "parallel", "J_meV": -0.28}, {"pair": "V–V", "distance_Å": 5.39, "neighbours": 4, "spins": "parallel", "J_meV": -0.04}, {"pair": "V–V", "distance_Å": 6.59, "neighbours": 4, "spins": "parallel", "J_meV": 0.14}, {"pair": "V–V", "distance_Å": 6.6, "neighbours": 2, "spins": "parallel", "J_meV": -0.01}]}, "ground_state": {"method": "r²SCAN+U", "program": "dft", "energy_above_hull_meV_per_atom": 8, "magnetic_order": "ferrimagnetic", "kind_of_order_is_decided_in_this_method": false}, "notes_on_the_results": {"notes": ["They are fitted to E = −Σ J e·e over pairs of unit vectors, so a positive J favours parallel spins. There are 16 couplings, out to 7.2 Å, which take in those of longer bonds. Of the couplings, 2 are too small to tell from none, and taken as none. The fit has no separate term for one bond within that reach. The fit misses the energies by 0.00 meV per spin, where those energies span 12 meV per spin.", "All of one atom's couplings add up to: Mn +10.5, V +11.5 meV. In such a sum each counts as positive where it favours this order. In the model, parallel spins lie 12 meV per spin above this order, with the structure held.", "Cooled in UppASD, the model ends in another collinear order, 0.09 meV per spin below this order. That gain is 1.6% of the cooled state's energy. In that state the Mn–V pairs at 5.56 Å that are opposed in this order have a mean cosine of +1.00, and the Mn–Mn pairs at 6.59 Å that are parallel in this order have a mean cosine of −1.00.", "In a classical Monte Carlo (UppASD) the cooled state orders at 7.5 K, against 43 K in mean field. Since that state isn't the collinear order that was calculated, neither of its temperatures is given as a value. In a ferrimagnet the Curie–Weiss temperature describes only the susceptibility far above the transition, and says little about the transition itself.", "With the same couplings, quantum spins that all had one S would have mean-field and Curie–Weiss temperatures (S + 1)/S times as large as these classical ones. But the model's moments differ in size, and if the real spins do too, no such factor holds.", "The remaining notes are on the crystal's structure and ground state.", "The magnetic order is undecided, since the lowest states are too close to rank with confidence.", "The gap depends on the order: in r²SCAN+U and on the same k-points, another state, with opposed spins and no net moment, has a gap that is 0.16 eV wider."]}, "run_times": {"this_property": ["r²SCAN+U single point, 17 runs (spin-polarised): from 16 s (11 atoms, 80 k-points) to 43 s (22 atoms, 40 k-points) on 4 vCPUs (AMD EPYC), summing to 8.7 min.", "r²SCAN+U single point, 8 runs (22 atoms, spin-polarised): from 12 s (40 k-points) to 20 s (48 k-points) on 16 vCPUs (AMD EPYC), summing to 2.0 min.", "UppASD, classical Heisenberg Monte Carlo temperature scan with the model's ground state (2 spins and 22 couplings per cell, supercells of some thousands of spins): 20 s on 16 vCPUs (Intel Xeon).", "Together these used 72 vCPU-minutes."]}}